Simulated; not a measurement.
{"formula": "La2HfCo", "space_group": "Pnma", "property": "optical response and colour of a metal", "method": {"name": "r²SCAN", "program": "dft", "known_error": "In our tests on 21 metals, its reflectance near 633 nm missed the measured one by 4 percentage points in the median, but by 19 to 28 in copper, TiN and AuAl₂, and in an earlier test by 38 in VN."}, "notes": ["The spectrum is that of independent particles, without local fields or spin–orbit coupling. The free electrons' damping isn't calculated, but taken as 0.1 eV. The transitions between bands are smeared by 0.1 eV, and their lifetimes, which would smooth peaks and dips, are left out.", "A reflectance is a flat surface's at normal incidence, and the colour is that of its mirror reflection in daylight. They and ε are means over polarisations. The film is free-standing and has that mean ε, and the sunlight is AM1.5G. The sphere is far smaller than the wavelength, and a value for a range is a mean over photon energy.", "r²SCAN misplaces the f levels of La, so the transitions from or to them are unreliable.", "The lowest plasmon is taken as the first energy at which ε₁ rises through zero with an ε₂ under 2, or under 5 if that zero is sharp. The strongest peak of energy loss can lie far higher. Over 8 eV ε₁ often grazes zero, so the plasmon can be many eV wide, and another zero could have counted. Its energy hasn't been tested against measurement."], "values": {"unscreened_plasma_energy_of_free_electrons_eV": 1.97, "least_unscreened_plasma_energy_over_polarisations_eV": 1.81, "polarisation_of_plasmon_and_onset": "along a", "lowest_plasmon_eV": 11.2, "interband_onset_eV": null, "reflectance_percent": {"450 nm": 63, "550 nm": 60, "633 nm": 62, "650 nm": 63}, "permittivity_at_633_nm": {"ε1": -6.4, "ε2": 24}, "interband_ε2": {"0.5 eV": 102, "0.75 eV": 65, "1 eV": 51, "1.25 eV": 40, "1.5 eV": 34, "2 eV": 24, "3 eV": 13, "5 eV": 5.9}, "plasmonic_quality_−ε1/ε2_at_633_nm": 0.26, "colour_CIELAB": {"L*": 82, "a*": 2, "b*": -2, "C*": 2}, "sunlight_absorbed_by_an_opaque_piece_percent": 36, "daylight_through_a_10_nm_film_percent": 19, "width_of_hyperbolic_range_eV": 0.0, "absorption_of_a_small_sphere_in_water_um2_per_um3": {"400 to 700 nm": 13, "700 to 1350 nm": 3.9}, "mean_interband_ε2_from_800_to_2500_nm": 55}, "structure": {"cell": {"a": 6.683, "b": 9.872, "c": 6.312}, "sites": [["La", "8d", 0.1886, 0.0703, 0.1771], ["Hf", "4c", 0.0586, 0.25, 0.6794], ["Co", "4c", 0.3848, 0.25, 0.484]], "relaxed_in": "r²SCAN", "starting_structure": "a guess, made by putting other elements into a known structure and scaling its cell"}, "ground_state": {"method": "r²SCAN", "program": "dft", "energy_above_hull_meV_per_atom": 305, "magnetic_order": "none"}, "notes_on_the_results": {"notes": ["The free electrons' plasma energy is 1.97 eV (2.2 along a, 1.9 along b and 1.8 along c). The plasmon is given for light polarised along a, where the crystal conducts best. That polarisation's ε₁ first rises through zero at 0.56 eV, but with an ε₂ of 80 that is too damped to count as a plasmon. The lowest zero that is sharp, or has little loss, is the plasmon at 11.20 eV.", "For light polarised along a, the ε₂ of the transitions between bands is already over 1 at 0.3 eV, the lowest energy that is looked at, so no onset is given. A clear window, in which it stays under 1 just above the plasmon, is looked for only where the plasmon lies under 5 eV.", "At 633 nm, depending on the polarisation, it reflects 62% along a, 64% along b and 61% along c, a contrast of 3 points.", "The absorption of a small sphere of it in water has no strong, clear peak between 0.5 and 5 eV, but rises to 88 μm² per μm³ by 5 eV. The sphere's plasmon needs ε₁ near −3.5 and a small ε₂.", "From 0.57 eV to 0.91 eV, ε₁ is negative for one polarisation and positive for another, and that is the widest of several such stretches. But to count as hyperbolic it has to be larger in size than ε₂ in both, and no such range is 0.05 eV wide. Within that stretch it comes nearest at 0.72 eV, where ε is 12 + 71i along a, −14 + 71i along b and −18 + 66i along c."]}, "run_times": {"this_property": ["r²SCAN single point with independent-particle optics (16 atoms, 150 k-points, 75-point k-mesh for the optics, 383 bands, k·p interpolation between the k-points): 94 s on 16 vCPUs (Intel Xeon)."]}}